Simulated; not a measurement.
{"formula": "PtCrSnO6", "space_group": "P4_2nm", "property": "effective masses", "method": {"name": "r²SCAN without spin–orbit coupling or phonons, as the bare bands' conductivity masses, averaged over each edge's carriers at 300 K", "program": "The DFT code and BoltzTraP2 26.3.1", "known_error": "We have no test on magnets or on bands as narrow as its electrons', whose masses depend strongly on the functional, and whose real carriers often hop as small polarons."}, "notes": ["A carrier's mass is the harmonic mean over directions.", "The distance to the next band is the least at one k-point, among the states within 0.1 eV of the edge.", "A density-of-states mass is that of one band with both spins which would hold as many carriers.", "The moments are held in their order, which a real crystal may have lost at 300 K. Another order, even of nearly the same energy, can halve or double a heavy mass.", "Coordinates of k are in the reciprocal axes of the conventional cell.", "The remaining notes are on the crystal's structure and ground state.", "r²SCAN can choose the wrong magnetic order, or give one to a crystal that really has none."], "caution": "Some of these results are doubtful; see the notes after them.", "structure": {"cell": {"a": 4.569, "c": 9.321}, "sites": [["Pt", "2a", 0, 0, 0], ["Cr", "2a", 0, 0, 0.3354], ["Sn", "2a", 0, 0, 0.6662], ["O", "4c", 0.185, 0.185, 0.1726], ["O", "4c", 0.2026, 0.2026, 0.8363], ["O", "4c", 0.1931, 0.1931, 0.4937]], "relaxed_in": "r²SCAN", "starting_structure": "a calculated one from the Alexandria database"}, "values": {"electron_mass_mₑ": 4.6, "electron_masses_by_direction_mₑ": {"in the ab plane": 4.1, "along c": 6.4}, "electron_density_of_states_mass_mₑ": 9.4, "effective_density_of_conduction_states_at_300_K_per_cm3": 7.2e+20, "conduction_bottom_at": "near k = (0.33, 0.16, 0)", "distance_to_the_next_conduction_band_of_its_spin_eV": 0.0, "distance_to_the_conduction_bottom_of_the_other_spin_eV": 1.18, "hole_mass_mₑ": 2.2, "hole_masses_by_direction_mₑ": {"in the ab plane": 2.1, "along c": 2.7}, "hole_density_of_states_mass_mₑ": 4.4, "effective_density_of_valence_states_at_300_K_per_cm3": 2.3e+20, "valence_top_at": "near k = (0.5, 0.18, 0.5)", "distance_to_the_next_valence_band_of_its_spin_eV": 0.0, "distance_to_the_valence_top_of_the_other_spin_eV": 0.32}, "ground_state": {"method": "r²SCAN", "program": "dft", "energy_above_hull_meV_per_atom": 46, "magnetic_order": "ferromagnetic"}, "notes_on_the_results": {"notes": ["HSE06 puts the conduction bottom at R, so the electrons' masses may differ from these.", "HSE06 puts the valence top at A, so the holes' masses may differ from these.", "The gap of these bands, 0.17 eV, is well under HSE06's, 1.58, but HSE06 can overstate the gaps of such compounds, so either may be the nearer.", "The real crystal may be a metal, without these band edges.", "The remaining notes are on the crystal's structure and ground state.", "Without a U, the gap in r²SCAN of a compound with moments on an open d shell can be several times too narrow."]}, "run_times": {"this_property": ["r²SCAN single point with band energies, 6 runs (18 atoms, 200 k-points, spin-polarised): from 25 s (bands at 16 k-points) to 93 s (bands at 320 k-points) on 16 vCPUs (AMD EPYC), summing to 5.1 min.", "r²SCAN single point with band energies (18 atoms, 200 k-points, bands at 2 k-points, spin-polarised): 46 s on 4 vCPUs (AMD EPYC).", "BoltzTraP2, band interpolation and Boltzmann transport (18 atoms, 7 bands, 485 irreducible k-points): 19 s on 4 vCPUs (AMD EPYC).", "Together these used 86 vCPU-minutes."]}}